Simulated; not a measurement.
{"formula": "Ba8AgAu2N", "space_group": "Cmmm", "property": "Mössbauer parameters", "of": {"nucleus": "197Au"}, "method": {"name": "r²SCAN", "program": "dft", "known_error": "Those of linear gold(I) were 11 to 38% too small, and those of square-planar gold(III) up to 1.9 mm/s off, most of all where the measured one is near zero."}, "notes": ["Spin–orbit coupling is left out, which can move the gradients at and beside Au. In our tests it moved some heavy elements' by next to nothing, and Bi's in Bi₂Se₃ by over half.", "The line was fitted to shifts from −1.47 to +2.45 mm/s, so one outside that range may be further off."], "values": {"sites": {"Au": {"isomer_shift_mm_per_s": null, "quadrupole_splitting_mm_per_s": 0.27, "Vzz_1e21_V_per_m2": 2.58, "asymmetry": 0.11, "Vzz_axis": "along a (towards a neighbouring Ba)"}}}, "structure": {"cell": {"a": 10.511, "b": 10.832, "c": 9.398}, "sites": [["Ba", "4i", 0, 0.3075, 0], ["Ba", "4j", 0, 0.2649, 0.5], ["Ba", "8o", 0.1874, 0, 0.2879], ["Ag", "2a", 0, 0, 0], ["Au", "4l", 0, 0.5, 0.2696], ["N", "2d", 0, 0, 0.5]], "relaxed_in": "r²SCAN", "starting_structure": "a calculated one from the Alexandria database"}, "ground_state": {"method": "r²SCAN", "program": "dft", "energy_above_hull_meV_per_atom": 59, "magnetic_order": "none"}, "notes_on_the_results": {"notes": ["The parameters are for atoms at rest. Velocities are for the γ ray of 77.3 keV. The splitting has the sign of eQVzz, for the ground level's tabulated quadrupole moment Q of +547 mb (Stone, IAEA, INDC(NDS)-0833, 2021).", "At Au the isomer shift comes out as +8.58 mm/s.", "By Löwdin's projections in the DFT code, Au's d orbitals hold 9.70 electrons, and dxy + dx²−y² − (dxz + dyz)/2 − dz² is 0.00, with z along the axis of Vzz. These counts move charge from anions to cations, so they compare only between sites with like neighbours, and to about 0.03 electron. A positive imbalance makes Vzz more positive, but uneven p orbitals, which aren't counted, often outweigh it.", "The isomer shift is against a source in Pt, from the density at the nucleus by a straight line that is fitted to the measured shifts of 12 sites. It misses those by nearly a fifth of their range, so the shift isn't given as a value.", "The remaining notes are on the crystal's structure and ground state.", "The crystal's relaxation began in space group P2/m with 12 atoms in the primitive cell, and ended within 0.03 Å of the higher symmetry of space group Cmmm."]}, "run_times": {"this_property": ["r²SCAN single point with electric field gradients (12 atoms, 360 k-points): 5.2 min on 4 vCPUs (Intel Xeon).", "r²SCAN single point with electric field gradients on a coarser k-mesh as a check (12 atoms, 200 k-points): 72 s on 4 vCPUs (Intel Xeon).", "r²SCAN single point (12 atoms, 180 k-points): 24 s on 16 vCPUs (AMD EPYC).", "Together these used 32 vCPU-minutes."]}}